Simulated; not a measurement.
{"formula": "MgIr3Si7", "space_group": "R-3c", "property": "orbital make-up of the electronic states", "method": {"name": "r²SCAN, with Löwdin's projections of the states", "program": "our DFT code", "known_error": "In our tests on 61 crystals, our DFT code and VASP agreed within 0.05 eV on a centre and 1 point on a share nine times in ten, but another choice of orbitals often changes a share by 10 to 60% of itself, and typically moves a centre by 0.1 eV, or by 0.3 for an early metal's d and 0.7 for a metal's p."}, "notes": ["Our DFT code projects the states on free atoms' orbitals, made orthogonal by Löwdin's method, and our own script averages over energy, so counts and shares are approximate.", "A shell's centre is the mean energy of the middle 80% of its filled states, over all its element's atoms, and its marks are the means around their 10% and 90% points. Its count includes its share of the bonds, so a formally empty shell has one too.", "Energies are from the Fermi level, and states are counted down to −12 eV, or −17 for Si 3p. A shell may have gaps between its marks, so its centre is a mean and needn't be a level. Weight in a distant band can pull a mark far out, and the centre too.", "Densities of states are of both spins, and are converged to about 5%, except beside narrow peaks and in dips. Those at the Fermi level are averaged over about 0.1 eV, so beside a steep edge they take in its tail.", "The rest of the states lies in shells that aren't named, such as most elements' outer s, or in no orbital, as between the atoms. Most metals' empty p shells aren't projected on, so their neighbours' counts and shares take in part of that weight.", "These states are calculated without spin–orbit coupling, which would split Ir 5d."], "values": {"filled_shells": {"Ir 5d": {"electrons_per_atom": 8.1, "centre_eV": -3.81, "lower_mark_eV": -6.7, "upper_mark_eV": -1.7}, "Si 3p": {"electrons_per_atom": 2.8, "centre_eV": -4.68, "lower_mark_eV": -9.9, "upper_mark_eV": -0.9}}, "states_at_the_fermi_level_per_eV_per_atom": 0.26, "mean_states_per_eV_per_atom_in_ranges_from_the_fermi_level": {"−1.5 to 0 eV": 0.39, "−0.3 to 0 eV": 0.34, "0 to 0.3 eV": 0.2, "0 to 1.5 eV": 0.098}, "shares_at_the_fermi_level_percent": {"Si 3p": 53, "Ir 5d": 18, "the rest": 30}, "states_at_the_fermi_level_per_eV_per_atom_of_its_element": {"Ir 5d": 0.17, "Si 3p": 0.22}}, "structure": {"cell": {"a": 7.533, "c": 19.867}, "sites": [["Mg", "6b", 0, 0, 0], ["Ir", "18e", 0.3242, 0, 0.25], ["Si", "6a", 0, 0, 0.25], ["Si", "36f", 0.0121, 0.2009, 0.1373]], "relaxed_in": "r²SCAN", "starting_structure": "a measured one from the Crystallography Open Database"}, "ground_state": {"method": "r²SCAN", "program": "our DFT code", "energy_above_hull_meV_per_atom": 1, "magnetic_order": "none"}, "notes_on_the_results": {"notes": ["Within 1.5 eV of the Fermi level the density of states, per eV and atom and averaged over about 0.1 eV, is highest (0.54) at −1.20 eV. Within 1.5 eV of the Fermi level it is lowest (0.014) at +1.05 eV."]}, "run_times": {"this_property": ["Our DFT code, r²SCAN single point with density of states (22 atoms, 6×6×6 k-mesh, 11×11×11 k-mesh for the density of states): 34 s on 16 vCPUs (AMD EPYC)."]}}